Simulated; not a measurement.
{"formula": "TiGe2", "space_group": "Fddd", "property": "dilute substitutional solute", "of": {"solute": "S"}, "method": {"name": "r²SCAN supercell, relaxed in a fixed cell and corrected for its strain", "program": "dft", "known_error": "In pure non-magnetic metals, plain r²SCAN missed 22 measured heats of solution by 0.13 eV on average and up to 0.5, 32 changes of volume by 0.6 Å³ and up to 3.8, with transition metals' the worst, and 18 bindings with a vacancy by 0.07 eV and up to 0.2, and all three heats at saturation were 0.3 to 0.7 eV too high; no compound was checked."}, "notes": ["One atom of S took the place of one of Ge or Ti in a supercell of 48 atoms that repeats every 10.0 Å, and the atoms were relaxed in the fixed cell. Each of two unlike sites was calculated.", "No site between the atoms was calculated. Each relaxation kept its starting symmetry, so a lower form with less would have been missed. Zero-point motion and the entropy of vibrations are left out.", "The remaining notes are on the crystal's structure and ground state.", "A real form can lie above another if it is made at high pressure or temperature. DFT can also misrank two forms, as r²SCAN puts rutile above anatase, and hcp Co above bcc."], "caution": "The crystal's structure or ground state is in some doubt; see the notes after the results.", "values": {"replaces": "Ge", "heat_of_solution_from_its_element_eV": -0.38, "chemical_potential_of_the_replaced_atom_for_that_heat_from_its_element_eV": 0.0, "heat_of_solution_at_saturation_eV": 1.59, "change_of_volume_Å3_per_solute_atom": -1.9}, "structure": {"origin_choice": 2, "cell": {"a": 5.031, "b": 8.618, "c": 8.755}, "sites": [["Ti", "8a", 0.125, 0.125, 0.125], ["Ge", "16f", 0.125, 0.4572, 0.125]], "relaxed_in": "r²SCAN", "starting_structure": "a calculated one from the Materials Project"}, "ground_state": {"method": "r²SCAN", "program": "dft", "energy_above_hull_meV_per_atom": 48, "magnetic_order": "none"}, "notes_on_the_results": {"notes": ["Its heat of solution on Ge is −0.38 eV, counted from orthorhombic S₈ (space group Fddd), so dissolving it gives off heat. That is for the growth of the host that favours the solute most, with a chemical potential, counted from the element at 0 K, of 0.00 eV for Ge, in equilibrium with solid Ti₅Ge₄ from the Materials Project. It would be 4.24 eV on Ti, in the growth that favours each. At saturation the heat on Ge is 1.59 eV, with chemical potentials, counted from the elements at 0 K, of −1.97 eV for S and 0.00 eV for Ge, in equilibrium with elemental Ge and solid TiS from the Materials Project. The higher that is, the less dissolves. The host lies 48 meV per atom above its competing phases, which set the chemical potentials. Its own atoms' are on average that much higher, and one element's may be several times that, which would shift the heats.", "Relaxing moves the nearest atoms: 5 Ti by 0.10 Å inwards on average; 5 Ge by 0.08 Å outwards on average. By the cell's stress and the host's bulk modulus, each atom of S would shrink the crystal by 1.9 Å³, or 12% of a mean atom's volume. No moment was put on the solute.", "The remaining notes are on the crystal's structure and ground state.", "Another structure of this formula, one built by analogy with a form of HfGe₂, in space group Cmcm, lies 10 meV per atom below the crystal."]}, "run_times": {"this_property": ["Choice of a supercell: 3 s on 16 vCPUs (AMD EPYC).", "r²SCAN single point, 3 runs (6 atoms, 12×12×12 k-mesh): 22 to 30 s each on 4 vCPUs (AMD EPYC), summing to 79 s.", "r²SCAN single point, 4 runs (48 atoms): from 54 s (3×3×3 k-mesh, spin-polarised) to 4.2 min (6×6×6 k-mesh) on 16 vCPUs (AMD EPYC), summing to 8.0 min.", "r²SCAN relaxation in a fixed cell, 4 runs (48 atoms, 3×3×3 k-mesh): from 35 s (4 steps) to 56 s (5 steps) on 16 vCPUs (AMD EPYC), summing to 3.0 min.", "Together these used 3.0 vCPU-hours.", "Its runs, timed or not, include those on the perfect crystal, but not any shared ones behind its elements' energies and its competing phases."]}}